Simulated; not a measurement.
{"formula": "Li10B14O25Br2", "space_group": "F23", "property": "band gap", "method": {"name": "HSE06, without phonons or spin–orbit coupling, but for the values that name the coupling", "program": "dft"}, "structure": {"cell": {"a": 12.153}, "sites": [["Li", "16e", 0.119, 0.119, 0.119], ["Li", "24f", 0.2876, 0, 0], ["B", "16e", 0.3311, 0.3311, 0.3311], ["B", "16e", 0.8504, 0.8504, 0.8504], ["B", "24g", 0.5008, 0.25, 0.25], ["O", "4c", 0.25, 0.25, 0.25], ["O", "48h", 0.0678, 0.1516, 0.7723], ["O", "48h", 0.0703, 0.2313, 0.347], ["Br", "4a", 0, 0, 0], ["Br", "4b", 0.5, 0.5, 0.5]], "relaxed_in": "r²SCAN", "starting_structure": "a guess, made by putting other elements into another crystal's structure, and relaxing or resizing it with learned potentials"}, "values": {"band_gap_eV": 7.89, "gap_type": "indirect, but nearly direct", "valence_top_at": "X", "conduction_bottom_at": "Γ", "least_direct_gap_eV": 7.92, "least_direct_gap_at": "Γ", "band_gap_with_spin_orbit_eV": 7.83}, "ground_state": {"method": "r²SCAN", "program": "dft", "energy_above_hull_meV_per_atom": 0, "band_gap_eV": 6.86, "magnetic_order": "none"}, "notes_on_the_results": {"notes": ["The gap with spin–orbit coupling is HSE06's, less the 0.06 eV that the coupling takes from the gap in r²SCAN on this structure."], "on_the_method": {"known_error": "In our tests on 19 crystals other than halides to which it gave over 6 eV, HSE06 missed the measured gap, mostly an edge of absorption, by 0.65 eV on average, and was usually too narrow."}}, "run_times": {"this_property": ["HSE06 single point with band energies (51 atoms, 16 k-points, bands at 1 k-point): 45 s on 16 vCPUs (Intel Xeon).", "r²SCAN+SOC single point with band energies (51 atoms, 3×3×3 k-mesh, with a search for the band edges over many further k-points): 90 s on 16 vCPUs (Intel Xeon).", "Together these used 36 vCPU-minutes.", "Of these, the runs added for a study of the band edges with spin–orbit coupling (methods run: r²SCAN+SOC) used 24 vCPU-minutes.", "A calculation may also rest on runs that weren't added for it."]}}